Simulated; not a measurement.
{"subject": "A step of wet etching: the Si–N bond of Si(OH)₂F–NHSiH₃, attacked in water by HF₂⁻ with NH₄⁺, with 3 further water molecules", "context": "The cluster is a free molecule that stands for one site of silicon nitride, with no lattice to hold it. The etchant is met in buffered HF. Clusters and etchants are crossed systematically, so this needn't be a workable etch, and one step's rate isn't a film's etch rate.", "cluster_smiles": "O[Si:1](O)(F)[NH:2][SiH3]", "etchant_smiles": "[F-:3].F.[NH4+]", "numbered_atoms": "1 is the centre, 2 leaves it, and 3 or an atom like it attacks. Protons on N, O, S and halogens are free to move, so the names are of the starting forms.", "total_charge": 0, "method": {"search": "A learned potential (OrbMol-v2), with a correction for the solvent that we fitted to DFT, searched at random for the complexes, intermediates and saddles, with protons passing directly or by way of the other molecules. It kept only paths on which the named etchant breaks the named bond, though a water may bind the centre too, and which leave the cluster's other bonds whole. So an attack by another of the molecules, on another bond or on a capping group may be faster. Most of that search ran on a quicker network that we taught to copy the potential, which then refined the lowest. All structures are closed shells, so no path by way of radicals, or of the solid's own electrons and holes, was searched.", "structures_and_vibrations": "B3LYP-D4 in PySCF, in a C-PCM continuum of water with SMD's radii (but at least 2 Å for metals), then converged the lowest candidates, followed each saddle downhill to both its ends by relaxations in short steps, and gave the vibrations, by differences of its forces. Its basis is def2-SVP on H to F, and def2-TZVP on heavier atoms without the main groups' f functions, with diffuse functions on N, chalcogens and halogens. Every structure, vibration and energy here is from DFT or beyond. ", "energies": "Final energies are single points by PySCF, in the def2-TZVPD basis with density fitting, in SMD's continuum of water at 25 °C, with SMD18's radii for Br and I and at least 2 Å for each metal. Elements past Kr have def2's scalar-relativistic core potentials, and there is no other relativity, no spin–orbit coupling and no counterpoise correction. The second continuum is C-PCM, with 1.2 times the van der Waals radii (1.32 Å for H, and at least 2.4 Å for metals) and no surface tensions. The values in a vacuum are on the same structures. There most ions with two or more negative charges don't bind their last electrons, which only the basis holds in. CCSD(T) is a composite estimate of its basis limit in a vacuum, with ωB97M-V's solvation energy added: Hartree–Fock in quadruple zeta, MP2's correlation extrapolated from triple and quadruple zeta (both by PySCF), and Psi4's DLPNO-CCSD(T) less its local MP2 in triple zeta, with its normal cut-offs, but for a tight one on pairs and looser ones on triples. The bases are jun-cc-pV(n+d)Z for H, B to F and Al to Cl, cc-pwCVnZ for the d block, and aug-cc-pwCVnZ less its highest diffuse shell for the heavier p block, with core potentials from Cu on. The d block's outer cores and the heavier p block's d shells are correlated, and other cores are frozen. On 14 small reactions of ours, the local approximation was 0.014 eV (0.6% of their mean size) from canonical CCSD(T) on average, and at most 0.04 eV (3%), and bound every complex a little too weakly.", "charges_and_bond_orders": "Charges, Wiberg's bond orders (both in intrinsic atomic orbitals) and frontier levels are ωB97M-V's in SMD. Atoms are numbered by their lines in that point's own structure, and angles are in degrees.", "free_energies": "A free energy adds to each method's energy the zero-point and thermal terms of a rigid rotor and harmonic oscillator, with Grimme's free-rotor entropy for soft modes, at 1 mol/L. Each state is the lowest arrangement that was found for it, with no symmetry number or entropy of conformers, so values are for one bond. Changes of conformer and of hydrogen bonds, the moves of protons away from an intermediate's centre or within the reactants' and products' complexes, and a metal's uptake of water are all taken to be fast.", "barriers_and_rates": "The barrier is the largest rise in free energy along the path, from the separate reactants, their complex, or any intermediate that is reached before that rise's top. B3LYP-D4, with estimated thermal terms, judges which minima off the path are so reached. But where such a minimum seemed deep enough to raise the barrier, and its way in lay within about 30 kJ/mol of that top, ωB97M-V at 25 °C settles it for all methods. Every method's barrier is along the path that is lowest by ωB97M-V, which needn't be its own lowest. Rates are Eyring's, with no tunnelling or recrossing. The continuum is that of pure water at 25 °C at every temperature, which is a rough stand-in for a hot or concentrated bath, and its own entropy is counted in the energy. Bringing molecules together costs a gas's entropy here, so a barrier from the separate reactants probably grows too fast with temperature, by roughly 15 kJ/mol in 100 K, and these rates give no reliable activation energy."}, "known_errors": "These calculations missed their check against measurements, in every method. On 31 measured rates of molecules in water, ωB97M-V's barriers are 13 kJ/mol (17%) off on average, which is over a hundredfold in rate. It orders 49 of 53 clearly different pairs of molecules' rates rightly, but its differences are about as far off as the measured ones are large. Against 19 etch rates of Si, Ge and their compounds, each taken as one site's barrier, it's 27 kJ/mol (30%) off, and orders only 16 of 21 clear pairs rightly, so it doesn't predict selectivities. Its 22 activation energies are 30 kJ/mol (51%) too low on average. No molecule tested an oxidation, fluoride's attack on Si, or any bond of Si or Ge but Si–O, and nothing tested HfO₂, ZrO₂, a low-k film or any III–V compound but AlN. For Si–N bonds, ωB97M-V's barriers are 38 kJ/mol (40%) too low on average against six etch rates of silicon nitride, and they wrongly make it faster than silica in dilute HF. In our own tests, three new searches in place of the one, with an earlier and less thorough way of following them up, moved 102 barriers by 4 kJ/mol (6%) on average, 13 of them by over 10, and by at most 26. Converging and vibrating the structures again in a triple-zeta basis on every atom moved 21 smaller cases' barriers by 1.2 kJ/mol (1.4%) on average, and by at most 4. The forces leave out the grid's response. Adding it, on a finer grid, moved 34 structures' free energies by 0.3 kJ/mol on average (0.4% of a typical barrier), and by at most 3.", "separate_reactants": {"about": "The zero of every level is the cluster alone at 1 mol/L, and the etchant together with its waters at 1 mol/L, each in the continuum. That leaves out the coming together of HF₂⁻ and NH₄⁺ from a dilute bath, whose free energy is +11 kJ/mol by ωB97M-V at 1 mol/L, from three waters round each.", "cluster": {"centre": "Si2", "centre's_charge": 1.97, "centre's_neighbours": [{"atoms": "Si2–N5", "group": "NH(Si), which leaves", "length_ang": 1.689, "bond_order": 0.81, "charge": -1.22, "hydrogen_bonds_accepted": 0}, {"atoms": "Si2–O1", "group": "OH", "length_ang": 1.632, "bond_order": 0.77, "charge": -0.91, "hydrogen_bonds_accepted": 0, "angle_from_the_leaving_atom": 114}, {"atoms": "Si2–O3", "group": "OH", "length_ang": 1.63, "bond_order": 0.76, "charge": -0.91, "hydrogen_bonds_accepted": 0, "angle_from_the_leaving_atom": 106}, {"atoms": "Si2–F4", "group": "F", "length_ang": 1.616, "bond_order": 0.61, "charge": -0.59, "hydrogen_bonds_accepted": 0, "angle_from_the_leaving_atom": 113}], "highest_filled_eV": -10.157, "lowest_empty_eV": 0.668}, "etchant_with_its_waters": {"molecules": "HF₂⁻ + NH₄⁺ + 3 H₂O", "highest_filled_eV": -11.541}}, "mechanism": "associative: the centre takes a new group, and the bond breaks afterwards", "lowest_path_found": [{"point": "the reactants' complex", "molecules": "Si₂H₆NO₂F + F⁻ + HF + NH₄⁺ + 3 H₂O", "free_energy_at_25_C_kJ_per_mol": {"ωB97M-V": 18.6, "PBE0-D3(BJ)": 9.5, "r²SCAN-D4": 5.3, "LC-ωPBE-D3(BJ)": 16.6, "ωB97M-V in C-PCM": 18.6}, "energy_without_thermal_terms_by_ωB97M-V_kJ_per_mol": -42.6, "centre": "Si2", "centre's_charge": 1.93, "centre's_neighbours": [{"atoms": "Si2–N5", "group": "NH(Si), which leaves", "length_ang": 1.696, "bond_order": 0.8, "charge": -1.21, "hydrogen_bonds_accepted": 0}, {"atoms": "Si2–O1", "group": "OH", "length_ang": 1.615, "bond_order": 0.81, "charge": -0.95, "hydrogen_bonds_accepted": 0, "angle_from_the_leaving_atom": 107}, {"atoms": "Si2–O3", "group": "OH", "length_ang": 1.633, "bond_order": 0.76, "charge": -0.91, "hydrogen_bonds_accepted": 1, "angle_from_the_leaving_atom": 113}, {"atoms": "Si2–F4", "group": "F", "length_ang": 1.626, "bond_order": 0.6, "charge": -0.59, "hydrogen_bonds_accepted": 0, "angle_from_the_leaving_atom": 111}]}, {"point": "saddle 1", "what": "Between the two ends of its descents, Si2–F8 forms.", "unstable_mode_per_cm": "144i", "that_mode_mostly_changes": ["Si2–F8"], "free_energy_at_25_C_kJ_per_mol": {"ωB97M-V": 42.2, "PBE0-D3(BJ)": 44.0, "r²SCAN-D4": 31.4, "LC-ωPBE-D3(BJ)": 45.8, "ωB97M-V in C-PCM": 51.4}, "energy_without_thermal_terms_by_ωB97M-V_kJ_per_mol": -35.5, "centre": "Si2", "centre's_charge": 1.92, "centre's_neighbours": [{"atoms": "Si2–N5", "group": "NH(Si), which leaves", "length_ang": 1.708, "bond_order": 0.79, "charge": -1.2, "hydrogen_bonds_accepted": 0}, {"atoms": "Si2–O1", "group": "OH", "length_ang": 1.645, "bond_order": 0.73, "charge": -0.91, "hydrogen_bonds_accepted": 1, "angle_from_the_leaving_atom": 117}, {"atoms": "Si2–O3", "group": "OH", "length_ang": 1.652, "bond_order": 0.74, "charge": -0.91, "hydrogen_bonds_accepted": 0, "angle_from_the_leaving_atom": 122}, {"atoms": "Si2–F4", "group": "F", "length_ang": 1.655, "bond_order": 0.55, "charge": -0.63, "hydrogen_bonds_accepted": 0, "angle_from_the_leaving_atom": 98}, {"atoms": "Si2–F8", "group": "F", "length_ang": 2.235, "bond_order": 0.18, "charge": -0.63, "hydrogen_bonds_accepted": 2, "angle_from_the_leaving_atom": 80}]}, {"point": "intermediate 1", "what": "an adduct", "molecules": "Si₂H₆NO₂F₂⁻ + HF + NH₄⁺ + 3 H₂O", "free_energy_at_25_C_kJ_per_mol": {"ωB97M-V": 11.0, "PBE0-D3(BJ)": 13.4, "r²SCAN-D4": 3.9, "LC-ωPBE-D3(BJ)": 15.1, "ωB97M-V in C-PCM": 17.9}, "energy_without_thermal_terms_by_ωB97M-V_kJ_per_mol": -63.5, "centre": "Si2", "centre's_charge": 1.9, "centre's_neighbours": [{"atoms": "Si2–N5", "group": "NH(Si), which leaves", "length_ang": 1.756, "bond_order": 0.69, "charge": -1.18, "hydrogen_bonds_accepted": 1}, {"atoms": "Si2–O1", "group": "OH", "length_ang": 1.677, "bond_order": 0.69, "charge": -0.89, "hydrogen_bonds_accepted": 1, "angle_from_the_leaving_atom": 120}, {"atoms": "Si2–O3", "group": "OH", "length_ang": 1.676, "bond_order": 0.71, "charge": -0.92, "hydrogen_bonds_accepted": 0, "angle_from_the_leaving_atom": 122}, {"atoms": "Si2–F4", "group": "F", "length_ang": 1.744, "bond_order": 0.46, "charge": -0.65, "hydrogen_bonds_accepted": 0, "angle_from_the_leaving_atom": 89}, {"atoms": "Si2–F7", "group": "F", "length_ang": 1.736, "bond_order": 0.46, "charge": -0.63, "hydrogen_bonds_accepted": 1, "angle_from_the_leaving_atom": 91}]}, {"point": "saddle 2", "what": "Between the two ends of its descents, H28 moves from O12 to N5.", "unstable_mode_per_cm": "964i", "that_mode_mostly_changes": ["N5–H28", "O12–H28"], "free_energy_at_25_C_kJ_per_mol": {"ωB97M-V": 25.2, "PBE0-D3(BJ)": 20.4, "r²SCAN-D4": 8.8, "LC-ωPBE-D3(BJ)": 23.1, "ωB97M-V in C-PCM": 30.5}, "energy_without_thermal_terms_by_ωB97M-V_kJ_per_mol": -48.6, "centre": "Si2", "centre's_charge": 1.92, "centre's_neighbours": [{"atoms": "Si2–N5", "group": "NH(Si), which leaves", "length_ang": 1.809, "bond_order": 0.59, "charge": -1.09, "hydrogen_bonds_accepted": 1}, {"atoms": "Si2–O1", "group": "OH", "length_ang": 1.673, "bond_order": 0.7, "charge": -0.9, "hydrogen_bonds_accepted": 1, "angle_from_the_leaving_atom": 115}, {"atoms": "Si2–O3", "group": "OH", "length_ang": 1.668, "bond_order": 0.73, "charge": -0.91, "hydrogen_bonds_accepted": 0, "angle_from_the_leaving_atom": 122}, {"atoms": "Si2–F4", "group": "F", "length_ang": 1.714, "bond_order": 0.47, "charge": -0.64, "hydrogen_bonds_accepted": 0, "angle_from_the_leaving_atom": 90}, {"atoms": "Si2–F7", "group": "F", "length_ang": 1.723, "bond_order": 0.49, "charge": -0.66, "hydrogen_bonds_accepted": 0, "angle_from_the_leaving_atom": 89}], "other_changing_bonds": [{"atoms": "N5–H28", "length_ang": 1.334, "bond_order": 0.39}, {"atoms": "O12–H28", "length_ang": 1.196, "bond_order": 0.44}]}, {"point": "intermediate 2", "what": "an adduct", "molecules": "Si₂H₇NO₂F₂ + F⁻ + NH₄⁺ + 3 H₂O", "free_energy_at_25_C_kJ_per_mol": {"ωB97M-V": -5.7, "PBE0-D3(BJ)": -3.2, "r²SCAN-D4": -11.3, "LC-ωPBE-D3(BJ)": -5.1, "ωB97M-V in C-PCM": -0.1}, "energy_without_thermal_terms_by_ωB97M-V_kJ_per_mol": -83.8, "centre": "Si2", "centre's_charge": 1.95, "centre's_neighbours": [{"atoms": "Si2–N5", "group": "NH₂(Si), which leaves", "length_ang": 1.971, "bond_order": 0.43, "charge": -0.96, "hydrogen_bonds_accepted": 0}, {"atoms": "Si2–O1", "group": "OH", "length_ang": 1.675, "bond_order": 0.69, "charge": -0.9, "hydrogen_bonds_accepted": 1, "angle_from_the_leaving_atom": 86}, {"atoms": "Si2–O3", "group": "OH", "length_ang": 1.642, "bond_order": 0.76, "charge": -0.94, "hydrogen_bonds_accepted": 0, "angle_from_the_leaving_atom": 93}, {"atoms": "Si2–F4", "group": "F", "length_ang": 1.69, "bond_order": 0.53, "charge": -0.64, "hydrogen_bonds_accepted": 0, "angle_from_the_leaving_atom": 174}, {"atoms": "Si2–F7", "group": "F", "length_ang": 1.648, "bond_order": 0.57, "charge": -0.6, "hydrogen_bonds_accepted": 0, "angle_from_the_leaving_atom": 86}]}, {"point": "saddle 3", "what": "Between the two ends of its descents, Si2–N5 breaks.", "unstable_mode_per_cm": "128i", "that_mode_mostly_changes": ["Si2–N5"], "free_energy_at_25_C_kJ_per_mol": {"ωB97M-V": 1.1, "PBE0-D3(BJ)": 4.8, "r²SCAN-D4": -6.0, "LC-ωPBE-D3(BJ)": 7.0, "ωB97M-V in C-PCM": 7.9}, "energy_without_thermal_terms_by_ωB97M-V_kJ_per_mol": -76.3, "centre": "Si2", "centre's_charge": 1.98, "centre's_neighbours": [{"atoms": "Si2–N5", "group": "NH₂(Si), which leaves", "length_ang": 2.391, "bond_order": 0.23, "charge": -0.97, "hydrogen_bonds_accepted": 0}, {"atoms": "Si2–O1", "group": "OH", "length_ang": 1.624, "bond_order": 0.78, "charge": -0.93, "hydrogen_bonds_accepted": 1, "angle_from_the_leaving_atom": 85}, {"atoms": "Si2–O3", "group": "OH", "length_ang": 1.624, "bond_order": 0.78, "charge": -0.93, "hydrogen_bonds_accepted": 0, "angle_from_the_leaving_atom": 86}, {"atoms": "Si2–F4", "group": "F", "length_ang": 1.646, "bond_order": 0.57, "charge": -0.62, "hydrogen_bonds_accepted": 0, "angle_from_the_leaving_atom": 174}, {"atoms": "Si2–F8", "group": "F", "length_ang": 1.622, "bond_order": 0.6, "charge": -0.59, "hydrogen_bonds_accepted": 0, "angle_from_the_leaving_atom": 79}]}, {"point": "the products' complex", "molecules": "SiH₂O₂F₃⁻ + SiH₅N + NH₄⁺ + 3 H₂O", "free_energy_at_25_C_kJ_per_mol": {"ωB97M-V": -37.1, "PBE0-D3(BJ)": -32.6, "r²SCAN-D4": -43.1, "LC-ωPBE-D3(BJ)": -28.9, "ωB97M-V in C-PCM": -35.5}, "energy_without_thermal_terms_by_ωB97M-V_kJ_per_mol": -112.6, "centre": "Si2", "centre's_charge": 1.99, "centre's_neighbours": [{"atoms": "Si2–N5", "group": "NH₂(Si), which leaves", "length_ang": 3.852, "bond_order": 0, "charge": -1.0, "hydrogen_bonds_accepted": 1}, {"atoms": "Si2–O1", "group": "OH", "length_ang": 1.661, "bond_order": 0.71, "charge": -0.9, "hydrogen_bonds_accepted": 1}, {"atoms": "Si2–O3", "group": "OH", "length_ang": 1.678, "bond_order": 0.68, "charge": -0.89, "hydrogen_bonds_accepted": 1}, {"atoms": "Si2–F4", "group": "F", "length_ang": 1.713, "bond_order": 0.5, "charge": -0.66, "hydrogen_bonds_accepted": 0}, {"atoms": "Si2–F7", "group": "F", "length_ang": 1.644, "bond_order": 0.58, "charge": -0.61, "hydrogen_bonds_accepted": 0}, {"atoms": "Si2–F8", "group": "F", "length_ang": 1.715, "bond_order": 0.48, "charge": -0.63, "hydrogen_bonds_accepted": 1}]}], "barrier": {"at_25_C_kJ_per_mol": {"ωB97M-V": 42.2, "PBE0-D3(BJ)": 44.0, "r²SCAN-D4": 31.4, "LC-ωPBE-D3(BJ)": 45.8, "ωB97M-V in C-PCM": 51.4}, "range_over_the_methods_kJ_per_mol": 20.0, "that_range_as_percent_of_ωB97M-V's_barrier": 47, "by_ωB97M-V_it_runs": "from the separate reactants to saddle 1", "its_parts_by_ωB97M-V_kJ_per_mol": {"energy_in_a_vacuum": -16.4, "the_continuum": -19.0, "zero_point_energy": 17.7, "thermal_enthalpy": -5.6, "minus_T_times_entropy": 65.6}, "the_same_rise_by_the_structures'_B3LYP-D4_kJ_per_mol": 43.7}, "rates": [{"celsius": 25, "barrier_by_ωB97M-V_kJ_per_mol": 42.2, "log10_of_the_rate_per_second_with_1_mol_per_L_of_etchant_with_its_parts_together": {"ωB97M-V": 5.4, "PBE0-D3(BJ)": 5.1, "r²SCAN-D4": 7.3, "LC-ωPBE-D3(BJ)": 4.8, "ωB97M-V in C-PCM": 3.8}}, {"celsius": 80, "barrier_by_ωB97M-V_kJ_per_mol": 54.3, "log10_of_the_rate_per_second_with_1_mol_per_L_of_etchant_with_its_parts_together": {"ωB97M-V": 4.8, "PBE0-D3(BJ)": 4.6, "r²SCAN-D4": 6.4, "LC-ωPBE-D3(BJ)": 4.3, "ωB97M-V in C-PCM": 3.5}}], "net_reaction": {"about": "That bond's reaction with the neutral reagent, between separate molecules in the continuum with no explicit water, each at 1 mol/L but for water, which is pure. Against eight measured equilibria, ωB97M-V's net reactions are 28 kJ/mol (109%) too favourable for the four in which HF replaces a borate's OH, and 6 (47%) off on average for the rest. Against the NBS tables (Wagman et al., J. Phys. Chem. Ref. Data 11, Suppl. 2, 1982), ωB97M-V in SMD hydrates a lone HF 14 kJ/mol (43%) too weakly, and a water 4 kJ/mol (16%) too strongly, which by itself makes the side with HF too high.", "smiles": "F + O[Si](O)(F)N[SiH3] >> N[SiH3] + O[Si](O)(F)F", "free_energy_at_25_C_kJ_per_mol": {"ωB97M-V": -64.5, "PBE0-D3(BJ)": -61.2, "r²SCAN-D4": -70.2, "LC-ωPBE-D3(BJ)": -59.4, "CCSD(T)": -65.1, "ωB97M-V in C-PCM": -66.2}, "energy_without_thermal_terms_by_ωB97M-V_kJ_per_mol": -56.2}, "other_saddles_or_held_points": {"about": "These are the structures' own B3LYP-D4 energies, with no thermal terms, above the reactants' complex. None is on the paths above.", "list": [{"between": ["the reactants' complex", "intermediate 2"], "is_a_saddle": true, "energy_kJ_per_mol": 44.2, "changing_bonds_ang": ["Si–F 2.35"]}]}, "starts_in_the_search": 9897, "series": ["Si–NHSiH₃, with OH or F on the centre, in which what changes is the number of F groups on the centre", "Si(OH)₂F–NHSiH₃ with each etchant"], "structures_ang": {"the separate cluster": ["O 1.959 0.740 -1.423", "Si 1.057 0.473 -0.090", "O 0.198 1.749 0.450", "F 2.207 0.160 1.001", "N -0.049 -0.793 -0.254", "Si -1.603 -1.010 0.503", "H 1.513 0.942 -2.260", "H 0.645 2.540 0.787", "H 0.229 -1.545 -0.888", "H -1.541 -0.565 1.915", "H -2.675 -0.238 -0.178", "H -1.939 -2.452 0.436"], "the reactants' complex": ["O 0.788 -1.251 0.549", "Si 0.639 -0.782 -0.989", "O -0.680 0.113 -1.345", "F 1.826 0.281 -1.313", "N 0.782 -2.176 -1.944", "Si 1.374 -3.750 -1.500", "F 1.005 0.497 2.352", "F -3.025 0.039 1.917", "N 1.941 2.488 0.860", "O -3.038 -0.816 -0.622", "O -0.664 2.649 -0.310", "O -1.279 1.613 2.138", "H 0.882 -0.570 1.292", "H -1.581 -0.266 -1.111", "H 0.457 -2.094 -2.909", "H 2.659 -3.639 -0.767", "H 0.422 -4.489 -0.631", "H 1.575 -4.521 -2.750", "H -1.166 2.080 1.272", "H 2.287 3.297 1.386", "H 2.667 2.175 0.208", "H 1.682 1.701 1.518", "H 1.084 2.746 0.330", "H -3.083 -0.560 0.331", "H -3.068 -1.785 -0.628", "H -1.153 3.313 -0.819", "H -0.724 1.803 -0.818", "H -2.212 0.759 2.018", "H -0.398 1.145 2.288"], "saddle 1": ["O 1.572 -0.548 -0.833", "Si 0.588 0.037 -2.014", "O 0.533 1.683 -2.139", "F 1.577 -0.201 -3.320", "N -0.710 -0.952 -2.518", "Si -2.296 -1.203 -1.874", "F 0.513 0.615 3.063", "F -0.858 0.450 -0.360", "N -0.685 2.478 1.477", "O 0.925 -2.745 0.623", "O 2.389 0.937 1.232", "O -0.658 -0.982 1.689", "H 1.835 0.034 -0.067", "H -0.077 2.111 -1.523", "H -0.540 -1.422 -3.407", "H -2.952 -2.141 -2.830", "H -3.144 0.014 -1.822", "H -2.324 -1.862 -0.546", "H -0.792 -0.436 0.835", "H -0.235 1.912 2.236", "H -1.577 2.867 1.799", "H -0.839 1.832 0.670", "H -0.064 3.245 1.196", "H 1.266 -2.047 0.006", "H 1.692 -3.032 1.142", "H 1.774 0.801 1.997", "H 3.253 0.619 1.533", "H -0.041 -1.737 1.408", "H -0.127 -0.330 2.348"], "intermediate 1": ["O 0.681 0.149 1.447", "Si 1.251 -1.121 0.513", "O 2.646 -1.906 1.011", "F 0.251 -2.249 1.389", "N 0.416 -1.576 -0.963", "Si -0.588 -2.987 -1.128", "F 2.245 -0.003 -0.366", "F -2.415 1.583 0.260", "N 0.223 2.770 0.821", "O -1.183 0.687 -1.556", "O -1.861 0.105 2.511", "O 1.166 2.043 -1.792", "H -0.148 -0.036 1.944", "H 2.469 -2.669 1.579", "H 0.913 -1.319 -1.817", "H -1.878 -2.826 -0.416", "H -0.882 -3.131 -2.580", "H 0.047 -4.251 -0.674", "H -1.861 1.168 -0.563", "H 0.588 3.472 1.472", "H -0.804 2.814 0.787", "H 0.598 2.927 -0.129", "H 0.497 1.793 1.113", "H -0.725 -0.156 -1.282", "H -0.424 1.291 -1.764", "H -2.332 -0.741 2.483", "H -2.175 0.597 1.722", "H 1.600 2.261 -2.630", "H 1.688 1.312 -1.391"], "saddle 2": ["O 1.340 -0.460 -1.023", "Si 0.556 0.726 -1.905", "O 1.178 1.377 -3.310", "F 1.411 1.915 -1.015", "N -0.992 1.323 -1.185", "Si -1.068 2.884 -0.342", "F -0.347 -0.444 -2.790", "F -0.649 -0.438 2.579", "N 1.700 0.366 1.628", "O -0.233 -2.665 -0.386", "O 0.316 -2.872 2.265", "O -1.743 -0.540 0.351", "H 0.897 -1.335 -1.011", "H 0.882 0.919 -4.110", "H -1.754 1.236 -1.866", "H -2.508 3.151 -0.104", "H -0.378 2.771 0.960", "H -0.508 3.991 -1.147", "H -1.327 -0.451 1.289", "H 0.781 0.108 2.083", "H 2.474 -0.083 2.126", "H 1.831 1.381 1.651", "H 1.676 0.044 0.632", "H -0.530 -3.480 -0.818", "H -0.010 -2.904 0.552", "H -0.082 -1.988 2.483", "H -0.200 -3.519 2.769", "H -1.373 0.359 -0.346", "H -1.340 -1.373 -0.015"], "intermediate 2": ["O 2.132 -0.667 0.696", "Si 2.161 0.047 -0.819", "O 1.955 1.661 -1.040", "F 3.844 0.200 -0.798", "N 0.227 -0.325 -0.894", "Si -0.586 -0.329 -2.498", "F 2.270 -0.920 -2.149", "F -1.388 1.223 0.932", "N 0.288 0.220 2.704", "O -0.766 -2.728 0.456", "O -2.813 -0.971 1.003", "O -0.400 2.973 -0.715", "H 3.008 -0.744 1.105", "H 1.065 2.092 -0.987", "H 0.068 -1.257 -0.461", "H -2.023 -0.053 -2.274", "H -0.406 -1.667 -3.093", "H 0.012 0.725 -3.339", "H -2.341 -0.099 0.936", "H -0.287 0.310 -0.254", "H -0.432 0.688 2.082", "H 0.706 0.901 3.346", "H -0.150 -0.530 3.249", "H -1.532 -2.154 0.707", "H 1.023 -0.177 2.084", "H -0.300 -2.901 1.287", "H -3.462 -0.967 0.283", "H -0.993 3.069 -1.475", "H -0.879 2.380 -0.075"], "saddle 3": ["O 0.571 -2.289 -0.465", "Si -0.001 -2.179 1.051", "O 0.598 -1.091 2.099", "F 0.769 -3.495 1.672", "N -1.342 -0.387 0.211", "Si -2.580 0.231 1.309", "F 0.692 1.249 -2.366", "F -1.492 -2.744 1.349", "N 2.408 0.188 -0.684", "O -0.423 -1.060 -2.600", "O -0.139 2.834 -0.490", "O 1.049 1.505 1.534", "H 0.163 -1.827 -1.252", "H 0.638 -0.124 1.896", "H -1.755 -0.768 -0.644", "H -2.013 0.331 2.671", "H -3.713 -0.720 1.286", "H -3.051 1.574 0.887", "H -0.694 0.342 -0.102", "H -0.109 -1.474 -3.417", "H 2.193 0.640 0.223", "H 2.181 -0.813 -0.623", "H 3.399 0.308 -0.913", "H -0.011 -0.146 -2.581", "H 1.787 0.633 -1.425", "H 0.117 2.247 -1.258", "H -1.106 2.880 -0.505", "H 1.306 2.091 2.261", "H 0.556 2.065 0.877"], "the products' complex": ["O -0.946 -0.538 -1.262", "Si 0.271 -1.605 -1.634", "O 1.668 -1.767 -0.718", "F 1.044 -0.480 -2.669", "N -0.846 2.011 -2.352", "Si -0.108 3.042 -1.155", "F 0.063 -2.608 -2.920", "F -0.464 -2.793 -0.639", "N 0.928 0.770 2.217", "O -1.632 0.136 1.265", "O -1.133 -2.532 2.021", "O 1.627 -1.933 2.046", "H 1.468 1.345 1.562", "H 2.392 -1.198 -1.016", "H -0.287 1.827 -3.188", "H 1.105 2.357 -0.647", "H -1.089 3.218 -0.058", "H 0.291 4.385 -1.657", "H -1.785 2.281 -2.650", "H -2.433 0.681 1.254", "H 0.981 1.185 3.153", "H -0.068 0.713 1.900", "H 1.310 -0.211 2.229", "H -1.451 -0.109 0.319", "H -0.895 0.360 -1.699", "H -1.441 -1.603 1.957", "H -0.977 -2.764 1.083", "H 0.702 -2.232 2.197", "H 1.705 -1.939 1.063"]}, "run_times": ["search by a learned potential (OrbMol-v2) plus a model of solvation (29 atoms): 1,206 s on 32 vCPUs (AMD EPYC).", "convergence of saddles, with the descents to their ends, by B3LYP-D4 in C-PCM water, in PySCF, 4 runs (29 atoms): 598 to 984 s each on 8 vCPUs (AMD EPYC, Intel Xeon).", "relaxation of the lowest candidates by B3LYP-D4 in C-PCM water, in PySCF, 5 runs (29 atoms): 105 to 690 s each on 8 vCPUs (AMD EPYC, Intel Xeon).", "vibrations by B3LYP-D4 in C-PCM water, in PySCF, 7 runs (29 atoms): 537 to 828 s each on 32 vCPUs (AMD EPYC, Intel Xeon).", "def2-TZVPD single points in PySCF, in four functionals in SMD water, and in ωB97M-V also in C-PCM and a vacuum, 13 runs (2 to 29 atoms): 11 to 1,581 s each on 4 vCPUs (AMD EPYC, Intel Xeon).", "search by a learned potential (OrbMol-v2) plus a model of solvation, 2 runs (12 to 17 atoms): 90 to 483 s each on 16 vCPUs (AMD EPYC).", "relaxation of the lowest candidates by B3LYP-D4 in C-PCM water, in PySCF, 5 runs (2 to 17 atoms): 12 to 185 s each on 4 vCPUs (AMD EPYC).", "vibrations by B3LYP-D4 in C-PCM water, in PySCF, 4 runs (2 to 12 atoms): 7 to 370 s each on 4 vCPUs (AMD EPYC).", "vibrations by B3LYP-D4 in C-PCM water, in PySCF (17 atoms): 161 s on 16 vCPUs (AMD EPYC).", "search by a learned potential (OrbMol-v2) plus a model of solvation, 3 runs (2 to 7 atoms): 11 to 118 s each on 4 vCPUs (AMD EPYC)."]}